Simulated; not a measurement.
{"formula": "TaAs", "space_group": "P-6m2", "property": "electric field gradients and quadrupole couplings", "method": {"name": "r²SCAN", "program": "dft", "known_error": "In our tests on 74 crystals, 83 quadrupole couplings of various elements lay typically 10% from the measured ones, and within 25% four times in five, though small ones can be far off."}, "notes": ["The gradients are for atoms at rest. Vzz is the tensor's principal value of largest size. A coupling is the size of eQVzz/h, for the isotope's tabulated quadrupole moment Q (Stone, IAEA, INDC(NDS)-0833, 2021).", "Spin–orbit coupling is left out, which can move the gradients at and beside Ta. In our tests it moved some heavy elements' by next to nothing, and Bi's in Bi₂Se₃ by over half."], "caution": "Some of these results are doubtful; see the notes after them.", "values": {"sites": {"Ta": {"Vzz_1e21_V_per_m2": -1.67, "asymmetry": 0.0, "isotope": "181Ta", "quadrupole_coupling_size_MHz": 128, "highest_NQR_line_MHz": 27.4}, "As": {"Vzz_1e21_V_per_m2": -0.4, "asymmetry": 0.0, "Vzz_axis": "along c", "isotope": "75As", "quadrupole_coupling_size_MHz": 3.02, "highest_NQR_line_MHz": 1.51}}}, "measured": ["Measured on TaAs (I41md): field gradient asymmetry 0.558 (for Ta, at the Ta site, at 4.2 K, by nuclear quadrupole resonance, on powdered single crystals)."], "structure": {"cell": {"a": 3.408, "c": 3.451}, "sites": [["Ta", "1a", 0, 0, 0], ["As", "1d", "1/3", "2/3", 0.5]], "relaxed_in": "r²SCAN", "starting_structure": "a calculated one from the Open Quantum Materials Database"}, "ground_state": {"method": "r²SCAN", "program": "dft", "energy_above_hull_meV_per_atom": 0, "magnetic_order": "none"}, "notes_on_the_results": {"notes": ["By Löwdin's projections, As's p orbital along the axis of Vzz holds 1.26 electrons, and the two across it 1.23 each on average. These counts move charge from anions to cations, so they compare only between sites with like neighbours, and to about 0.03 electron. In our tests an imbalance of under 0.2 electron followed the gradient poorly.", "At Ta, a coarser mesh of k-points may change the gradient by up to a quarter, or by 0.04 × 10²¹ V/m² where it is small."]}, "run_times": {"this_property": ["r²SCAN single point with electric field gradients, 2 runs (2 atoms): 19 s (24×24×24 k-mesh) and 28 s (34,848 k-points) on 4 vCPUs (AMD EPYC).", "r²SCAN single point (2 atoms, 6,897 k-points): 10 s on 4 vCPUs (AMD EPYC).", "Together these used 3.8 vCPU-minutes."]}}